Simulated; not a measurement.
{"fragment": "Ir(C2H4)2Cp", "formula": "IrC9H13", "covered_by": "NH*, 14 in the cell, or 7.7 a nm²", "abbreviations": {"Cp": "cyclopentadienyl, C5H5"}, "face": "Ir(211)", "about": "Part of a network of reactions for the thermal atomic layer deposition of Ir on itself. The slab was cut from the crystal at rev-vdW-DF2's lattice (a = 3.859 Å), and is 8.5 Å thick, with its lowest 50% of atoms held. It has (111) terraces three atoms wide, between (100) steps. In rev-vdW-DF2's tests of this slab with Cl, CO and an adatom, a finer k-mesh than the energies' moved an energy of adsorption by up to 0.008 eV (0.4%), a wider cell (where the site was the same) by 0.009 eV (0.5%), and more held layers by 0.02 eV (1.2%), where the percentages are of those energies' mean size.", "method": "Plane-wave PAW DFT in our DFT code. rev-vdW-DF2 made the structures and vibrations, from starts that learned potentials proposed, and r²SCAN+rVV10, optB88-vdW and RPBE are single points on those structures. optB88-vdW is close kin to rev-vdW-DF2, so their agreement shows little. RPBE has no dispersion, so it binds large fragments too weakly, to the slab and to each other. A star marks what is adsorbed. Energies are electronic, with no zero-point energy unless they say so. PET-MAD ran with D3 dispersion. The slab is Ir120, with its lowest 60 atoms held, in a cell of 1.82 nm² by 30 Å, with a dipole correction. Its k-mesh is 2×2 shifted for structures and 2×2 shifted for energies, which are extrapolated from a Gaussian smearing of 0.2 eV. Each energy had a search for lower electronic states. rev-vdW-DF2's also tested for a magnet, and the other methods have spin only where it found one. In a bond or a structure the slab's atoms are marked (s) and the layer's (l), and z is from the slab's highest atom under the layer alone. Atoms count as bonded within 1.22 times the sum of their covalent radii plus 0.1 Å, and hollows of different stacking aren't told apart. Wavenumbers are with the slab held still, so by the reduced mass the stretch of a bond to one of its atoms is too low, by up to about half where that atom is much the lighter. The layer is held still too, so the stretch of a heavy atom's bond to one of its light atoms can be several times too low. The layer's copies are spectators, and whatever the equation names is added to them. Every structure has that same count, which stay whole on the slab but are arranged anew, and its energy is taken against the layer alone, as its own search arranged it, which needn't be the lowest way. What is added can squeeze the spectators into the rest of a small cell, which can cost more than on a wide face at this coverage. Only a metal atom that is added, bare or in a complex, may bond to spectators, and not if one of its ligands is their like. Any other bond to one counts as another species, and so as another step. Whether such a layer would form, or last at a process's temperature, isn't tested here.", "the_layer_alone_in_rev-vdW-DF2": {"copies_by_their_bonds": {"N to 2 Ir": 7, "N to 3 Ir": 7}}, "known_errors": ["Against 9 binding energies of H, O and small molecules on Ru, Rh and Ir, derived from measurements, the mean absolute error was 0.33 eV (29% of the mean size) in rev-vdW-DF2, 0.49 (43%) in r²SCAN+rVV10, 0.33 (29%) in optB88-vdW and 0.29 (25%) in RPBE. In rev-vdW-DF2, all of them were too strong. RPBE's error is mostly that of NH₃ and two alkanes, which it binds too weakly or not at all. In rev-vdW-DF2, 7 differences between them of over 0.2 eV (0.61 on average) were 25% off, and 100% had the right sign. So rev-vdW-DF2 missed our pass mark (0.2 eV and 25%, with differences under 50% off and 85% right in sign). Trends between faces are barely tested. No measured case had a halogen, a precursor or a large ligand, or was on Mo or a compound.", "In all 26 whole reactions that were checked against tabulated enthalpies (of metal halides, carbonyls and RuO₄), all four methods put the way from the gaseous precursor to the film too far uphill, by a mean 1.6 to 1.9 eV a molecule (47% to 57% of the mean size). Their spread doesn't show this error, and how it's shared among the steps is unknown.", "That check is of clean faces. Among spectators only two values were checked, water's binding among O on Ru and CO's barrier to burning among O on Rh (with 0.44 of a layer, against the measured 0.5), and the mean absolute error was 0.18 eV (20% of the mean size) in rev-vdW-DF2, 0.33 (37%) in r²SCAN+rVV10, 0.18 (21%) in optB88-vdW and 0.27 (30%) in RPBE. These are too few for a pass.", "A lower arrangement may exist. A fragment that is no step's reactant has seldom had such a start.", "Of 161 random states and tops on covered faces, a search twice as long from another seed found one lower by over 0.1 eV for 29 (18%), by 1.12 eV at most, and only a higher one for 25. It found one for 1 of the 2 that had none.", "In 14 random cases with no spin in the narrower cells, VASP's r²SCAN+rVV10 gave the saddles' heights over their two ends within 0.008 eV of this program's on average (1.0% of their mean size), and 0.04 eV at worst."], "search": "The learned potential PET-MAD relaxed 56 starts, and then 88 changes to the lowest. The starts brought the free molecule down onto the layer or into a hole in it, or took its poses from the clean face, so a lower form may lie behind a barrier. One more had DFT's state on the clean face, held while the spectators settled. Some were set aside, as two spectators came within bonding distance (4 starts). Another learned potential relaxed the lowest again. DFT relaxed 5 of the proposed structures.", "reaction": "Ir(C2H4)2Cp(g) → Ir(C2H4)2(Cp)*", "its_energy_eV": {"covered": {"rev-vdW-DF2": -1.05, "r²SCAN+rVV10": -1.78, "optB88-vdW": -0.85, "RPBE": 2.63, "range": "4.41 eV, 280% of their mean size (0.93 eV without RPBE)", "signs": "differ, but only by RPBE's"}}, "entrance": "PET-MAD pressed the molecule through the layer onto the slab and lifted it off in several ways, and DFT relaxed only the highest point of the lowest one or two, with the height of its centre held and springs that keep its bonds from stretching far, which can raise it. A point whose layer then moved by over 0.8 Å is passed over, so the easiest way in may be lower. It lay 4.3 Å from the slab, and at 0.56 eV against the free molecule in rev-vdW-DF2. It was still 1.8 Å above the layer there, so that energy probably comes from bending the molecule or rearranging the layer, which weren't told apart. It may be a real cost of getting ready to bind, or may be the search's. The layer moved by up to 0.6 Å in that relaxation, so a point further in may lie higher.", "in_rev-vdW-DF2": {"bonded": "Ir to 5 Ir; C to 1 Ir (×6)", "bonded_on_the_clean_face": "Ir to 5 Ir; C to 1 Ir (×6); H to 1 Ir", "bonds_to_the_slab_Å": {"Ir1–Ir(s)": [2.57, 2.81, 2.85, 2.87, 2.93], "C2–Ir(s)": [2.13], "C11–Ir(s)": [2.14], "C14–Ir(s)": [2.16], "C18–Ir(s)": [2.19], "C20–Ir(s)": [2.15], "C22–Ir(s)": [2.18]}, "own_bonds_Å": {"Ir1–C5": 2.11, "C2–C5": 1.49, "Ir1–C8": 2.1, "C8–C11": 1.5, "Ir1–C16": 2.21, "C14–C16": 1.52, "C16–C18": 1.51, "C18–C20": 1.44, "C14–C22": 1.45, "C20–C22": 1.47}, "bader_charge_e": -0.48, "bader_charges_e": {"Ir1": 0.34, "C2": -0.1, "C5": -0.08, "C8": -0.08, "C11": -0.1, "C14": -0.08, "C16": -0.07, "C18": -0.07, "C20": -0.11, "C22": -0.09}, "work_function_eV": {"the_layer_alone": 3.64, "with_it": 3.75}, "wavenumbers_cm-1": "55 86 107 127 187 194 209 223 235 242 263 282 355 407 431 465 467 539 547 588 633 668 683 740 754 767 775 804 831 865 917 930 949 959 964 1000 1020 1021 1034 1044 1051 1057 1066 1101 1117 1190 1201 1207 1227 1292 1315 1346 1380 1391 1396 1408 2868 2876 2878 2894 2902 2952 2955 2972 2977 3041 3053 3062 3139", "to_the_nearest_spectators_Å": ["H10–H(l) 2.17", "H19–N(l) 2.29", "H23–H(l) 2.56"], "structure_Å": "Ir1 0.00 0.00 0.82; C2 -1.50 -2.14 2.07; H3 -1.58 -3.21 2.31; H4 -2.22 -1.60 2.71; C5 -0.12 -1.58 2.21; H6 0.10 -1.20 3.22; H7 0.64 -2.31 1.90; C8 -0.68 1.39 2.25; H9 -0.41 1.02 3.26; H10 -0.12 2.31 2.05; C11 -2.15 1.56 2.07; H12 -2.73 0.86 2.71; H13 -2.50 2.58 2.29; C14 2.62 1.63 1.91; H15 2.14 2.52 2.33; C16 1.88 0.31 1.94; H17 1.50 0.20 2.98; C18 3.00 -0.69 1.78; H19 2.83 -1.72 2.07; C20 4.28 -0.07 2.00; H21 5.14 -0.55 2.47; C22 4.04 1.38 2.07; H23 4.74 2.04 2.60; Ir(s) -0.62 1.31 -1.65; Ir(s) -0.10 -1.33 -1.66; Ir(s) 1.78 0.47 -0.98; Ir(s) -2.60 1.09 0.03; Ir(s) -2.03 -1.84 0.03; Ir(s) 3.62 2.16 0.08; Ir(s) 4.10 -0.49 -0.11; H(l) -0.56 4.15 0.98; N(l) 2.81 -3.48 0.59; H(l) 6.54 2.87 0.98"}, "doubts": ["Some of these results are doubtful; see the notes after them."], "notes_on_the_results": {"doubts": ["Ir(C2H4)2(Cp)* has a ring that lies on the surface, and holds its Ir by only one carbon, so it's well on the way to splitting.", "Ir(C2H4)2(Cp)* on the clean face has a ring that lies on the slab, and holds its Ir by only one carbon, so it's well on the way to splitting.", "In rev-vdW-DF2 1 of 5 starts of Ir(C2H4)2(Cp)* on the clean face didn't stay as they were. The lowest of those became Ir(CH2CH)(C2H4)(Cp)* + H*, 0.21 eV above the given state, which may be short-lived.", "On PET-MAD 14 of 112 starts of Ir(C2H4)2(Cp)* on the clean face broke up, so it may split as it lands. Its state is only the lowest that stayed whole."]}, "run_times": ["a search for a fragment's layers with the learned potential PET-MAD (200 atoms): 4,865 s on 16 vCPUs (AMD EPYC).", "anneals by molecular dynamics, and relaxations with a learned potential, and not DFT (148 atoms): 34 s on one shared H100.", "relaxations with a learned potential, and not DFT, 2 runs (148 to 171 atoms): 1 to 4 s each on one shared H100.", "rev-vdW-DF2 relaxation of a slab in our DFT code, 9 runs (148 to 171 atoms): 391 to 3,426 s each on 16 vCPUs (AMD EPYC, Intel Xeon).", "rev-vdW-DF2 single point on a slab in our DFT code, with a search for lower electronic states, 8 runs (148 to 171 atoms): 125 to 1,892 s each on 16 vCPUs (AMD EPYC, Intel Xeon).", "a search for a fragment's poses with the learned potential PET-MAD (143 atoms): 3,011 s on 16 vCPUs (Intel Xeon).", "a search for a fragment's poses among spectators with the learned potential PET-MAD (171 atoms): 2,737 s on 16 vCPUs (AMD EPYC).", "a search for spectators' places around a held fragment with the learned potential PET-MAD (171 atoms): 291 s on 16 vCPUs (Intel Xeon).", "r²SCAN+rVV10 single point on a slab in our DFT code, with a search for lower electronic states, 4 runs (148 to 171 atoms): 290 to 603 s each on 16 vCPUs (AMD EPYC, Intel Xeon).", "optB88-vdW single point on a slab in our DFT code, with a search for lower electronic states, 4 runs (148 to 171 atoms): 110 to 291 s each on 16 vCPUs (AMD EPYC, Intel Xeon).", "RPBE single point on a slab in our DFT code, with a search for lower electronic states, 4 runs (148 to 171 atoms): 95 to 106 s each on 16 vCPUs (AMD EPYC, Intel Xeon).", "rev-vdW-DF2 force constants of an adsorbate by finite differences in our DFT code, 4 runs (171 atoms): 1,538 to 2,193 s each on 16 vCPUs (AMD EPYC).", "rev-vdW-DF2 relaxation with a molecule's height held in our DFT code, with the learned potential PET-MAD choosing the steps, 2 runs (171 atoms): 807 to 1,367 s each on 16 vCPUs (AMD EPYC, Intel Xeon)."]}